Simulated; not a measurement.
{"material": "amorphous Ti₀.₈Nb₀.₂O₂.₁ on SiGe₃", "family": "amorphous insulators on silicon, germanium and other cubic channels", "design": {"channel": "SiGe3", "host": "Ti", "guest": "Nb", "share": 0.2, "nitrogen": 0}, "what": "one periodic stack of amorphous Ti₀.₈Nb₀.₂O₂.₁ and SiGe₃(001), with two interfaces", "formula": "Nb8Ti32Ge64O100Si24", "method": "A stack is periodic, with two abrupt interfaces on SiGe₃(001), and has no native oxide, interlayer, hydrogen or fixed charge. The insulator has just enough extra anions to take the electrons of the faces' cut bonds. The channel is an unstrained, ordered cell of eight atoms, and not a random alloy. The insulator was melted and quenched between the faces by the learned potential PET-MAD, with every mass set to 25 u, under restraints that keep the channel whole, its back bonds free of anions, the anions apart and the film unpolarised. Then r²SCAN relaxed it for up to about eight steps at one k-point, with the channel's inner planes held, and lined up the two sides by the potentials at their atoms. The insulator's edges are medians over 6 cells of the glass alone, which PET-MAD quenched and r²SCAN relaxed. They are from PBE0 with 1/ε∞ of exact exchange, in one snapshot of PET-MAD's zero-point and 300 K vibrations. The channel's edges are HSE06's at r²SCAN's lattice, with the valence edge raised as spin–orbit coupling raises r²SCAN's. The code is our DFT code, but for the channel's lattice and spin–orbit shift and the glass's ε∞, which are VASP's.", "check_against_measurements": {"summary": "This method failed its check, against internal photoemission from one group on 12 channels and photoemission from seven groups on silicon. Between channels, a change in the insulator's conduction edge over the channel's valence edge was 0.68 eV off (root mean square), where 0.5 was allowed and predicting no change gives 0.70. A change of insulator was 0.69 eV off for electrons, against 0.64, and 0.87 for holes, against 0.92. Without silica, both were about twice as far off as predicting no change. Against internal photoemission, the conduction edges of insulators other than silica lay 0.5 eV too low on silicon, on average, and 0.5 eV too high on germanium. Barriers for holes were 0.7 eV too high on average, and Al₂O₃'s and HfO₂'s on silicon 0.9 to 2.3 eV too high. Nine of the alloy channels weren't compared, SiGe among them. The channel's gap, which the barrier for electrons subtracts, is unchecked, as are the density, the permittivity and the bonds.", "properties": {}}, "caveats": ["The potential feels no long-range field, and it sets where the ions near the interface end up, and so the interface's dipole. Melting eight pairs again in r²SCAN moved their mean barriers by up to 0.7 eV, and the standard errors leave that out.", "A stack has a gap if r²SCAN gives it over 0.3 eV at its one k-point. The others are averaged in, and the mean is unsound if they are the majority.", "By our own rule, a cell is partly crystallised if its cations' strongest Bragg peak is over half a perfect crystal's. Glassy ones have 0.15 to 0.4 of it, and some lie between.", "The hybrid's gaps of these glasses can miss those of real films by about 2 eV either way. Silica's is 9.9 eV against a measured 8.9 (Afanas'ev and Stesmans, 2000)."], "this_stack": {"electron_barrier_ev": 0.902, "hole_barrier_ev": 2.95, "r2scan_gap_at_one_k_point_ev": 0.355}, "mean_of_all_stacks": {"electron_barrier_ev": 0.629, "hole_barrier_ev": 3.224, "percent_with_a_gap": 100.0}, "partly_crystallised": false, "strongest_bragg_peak_of_the_cations": 0.306, "mean_atom_of_the_channel_faces": {"bonds_to_insulator_anions": 2.0, "bonds_to_insulator_cations": 0.0, "bonds_along_the_face": 0.0, "share_with_under_four_bonds": 0.062}, "largest_force_left_ev_angstrom": 0.172, "quench_ps": 14.7, "structure_from_learned_potential": {"lattice_angstrom": [[11.229, 0.0, 0.0], [0.0, 11.229, 0.0], [0.0, 0.0, 33.195]], "sites_fractional": [["Ge", 0.0116, 0.0315, 0.4225], ["Ge", 0.2365, 0.2346, 0.4243], ["Ge", 0.9802, 0.4706, 0.4301], ["Ge", 0.261, 0.7697, 0.4194], ["Ge", 0.4926, 0.9649, 0.4247], ["Ge", 0.768, 0.2519, 0.416], ["Ge", 0.5193, 0.5258, 0.4191], ["Ge", 0.7257, 0.737, 0.4157], ["Ge", 0.3789, 0.1181, 0.3843], ["Ge", 0.3702, 0.6247, 0.3778], ["Ge", 0.8814, 0.1246, 0.3728], ["Ge", 0.875, 0.6139, 0.3823], ["Si", 0.1268, 0.3768, 0.3819], ["Si", 0.1188, 0.8834, 0.3811], ["Si", 0.6284, 0.3779, 0.3798], ["Si", 0.6199, 0.8738, 0.3742], ["Si", 0.2499, 0.9999, 0.34], ["Si", 0.2461, 0.4967, 0.3392], ["Si", 0.7484, 0.9981, 0.3371], ["Si", 0.7495, 0.4984, 0.3383], ["Ge", 0.0084, 0.257, 0.3368], ["Ge", 0.9983, 0.7495, 0.3409], ["Ge", 0.5, 0.2494, 0.3407], ["Ge", 0.4959, 0.7489, 0.3358], ["Ge", 0.1264, 0.1236, 0.296], ["Ge", 0.3736, 0.3764, 0.296], ["Ge", 0.1264, 0.6236, 0.296], ["Ge", 0.3736, 0.8764, 0.296], ["Ge", 0.6264, 0.1236, 0.296], ["Ge", 0.8736, 0.3764, 0.296], ["Ge", 0.6264, 0.6236, 0.296], ["Ge", 0.8736, 0.8764, 0.296], ["Ge", 0.0014, 0.9986, 0.2528], ["Ge", 0.2486, 0.2514, 0.2528], ["Ge", 0.0014, 0.4986, 0.2528], ["Ge", 0.2486, 0.7514, 0.2528], ["Ge", 0.5014, 0.9986, 0.2528], ["Ge", 0.7486, 0.2514, 0.2528], ["Ge", 0.5014, 0.4986, 0.2528], ["Ge", 0.7486, 0.7514, 0.2528], ["Ge", 0.3736, 0.1236, 0.2105], ["Ge", 0.3736, 0.6236, 0.2105], ["Ge", 0.8736, 0.1236, 0.2105], ["Ge", 0.8736, 0.6236, 0.2105], ["Si", 0.1264, 0.3764, 0.2105], ["Si", 0.1264, 0.8764, 0.2105], ["Si", 0.6264, 0.3764, 0.2105], ["Si", 0.6264, 0.8764, 0.2105], ["Si", 0.2486, 0.9986, 0.1691], ["Si", 0.2486, 0.4986, 0.1691], ["Si", 0.7486, 0.9986, 0.1691], ["Si", 0.7486, 0.4986, 0.1691], ["Ge", 0.0014, 0.2514, 0.1691], ["Ge", 0.0014, 0.7514, 0.1691], ["Ge", 0.5014, 0.2514, 0.1691], ["Ge", 0.5014, 0.7514, 0.1691], ["Ge", 0.1264, 0.1236, 0.1269], ["Ge", 0.3736, 0.3764, 0.1269], ["Ge", 0.1264, 0.6236, 0.1269], ["Ge", 0.3736, 0.8764, 0.1269], ["Ge", 0.6264, 0.1236, 0.1269], ["Ge", 0.8736, 0.3764, 0.1269], ["Ge", 0.6264, 0.6236, 0.1269], ["Ge", 0.8736, 0.8764, 0.1269], ["Ge", 0.9996, 1.0, 0.0833], ["Ge", 0.2504, 0.2515, 0.083], ["Ge", 0.0055, 0.495, 0.0816], ["Ge", 0.2485, 0.751, 0.0813], ["Ge", 0.5047, 0.9969, 0.0817], ["Ge", 0.7481, 0.2514, 0.0809], ["Ge", 0.4984, 0.5008, 0.0831], ["Ge", 0.7554, 0.7466, 0.0834], ["Ge", 0.3739, 0.1206, 0.04], ["Ge", 0.3679, 0.6166, 0.0378], ["Ge", 0.874, 0.1205, 0.0387], ["Ge", 0.8762, 0.6192, 0.0386], ["Si", 0.145, 0.387, 0.0398], ["Si", 0.1272, 0.8823, 0.0403], ["Si", 0.6256, 0.3851, 0.0399], ["Si", 0.6407, 0.8761, 0.0416], ["Si", 0.2212, 0.029, 0.999], ["Si", 0.3062, 0.4828, 0.9821], ["Si", 0.783, 0.9664, 0.9966], ["Si", 0.7249, 0.5261, 0.9969], ["Ge", 0.0231, 0.2434, 0.0029], ["Ge", 0.9931, 0.7657, 0.9976], ["Ge", 0.4883, 0.2656, 0.9991], ["Ge", 0.5258, 0.7348, 0.0023], ["Ti", 0.5906, 0.7838, 0.7054], ["O", 0.1258, 0.1296, 0.438], ["O", 0.532, 0.4278, 0.8981], ["O", 0.5226, 0.6869, 0.8861], ["O", 0.4519, 0.1203, 0.769], ["O", 0.8507, 0.7789, 0.8253], ["O", 0.6283, 0.3978, 0.82], ["O", 0.4051, 0.5286, 0.8359], ["Ti", 0.5832, 0.3841, 0.5652], ["O", 0.4765, 0.0245, 0.9099], ["Ti", 0.6098, 0.3231, 0.8656], ["O", 0.9587, 0.2898, 0.9566], ["O", 0.0175, 0.3507, 0.5764], ["O", 0.9801, 0.5132, 0.9071], ["O", 0.2608, 0.4252, 0.5383], ["Ti", 0.1441, 0.2769, 0.8639], ["O", 0.394, 0.1245, 0.611], ["O", 0.8215, 0.2402, 0.805], ["O", 0.2301, 0.9617, 0.6013], ["O", 0.4042, 0.6632, 0.6009], ["O", 0.0612, 0.7154, 0.9516], ["O", 0.2593, 0.3145, 0.6338], ["O", 0.6074, 0.6045, 0.6782], ["Ti", 0.4827, 0.2785, 0.7387], ["O", 0.275, 0.9784, 0.9573], ["Ti", 0.4611, 0.617, 0.7915], ["O", 0.7124, 0.1389, 0.4469], ["O", 0.1772, 0.5082, 0.6133], ["O", 0.0683, 0.6306, 0.8374], ["O", 0.9248, 0.0135, 0.4652], ["Ti", 0.8844, 0.3915, 0.9228], ["O", 0.3717, 0.8692, 0.4378], ["Ti", 0.8935, 0.0542, 0.6547], ["O", 0.3953, 0.5565, 0.9509], ["O", 0.4869, 0.8777, 0.831], ["O", 0.1017, 0.9813, 0.8919], ["O", 0.2185, 0.2004, 0.5603], ["O", 0.591, 0.9795, 0.5867], ["O", 0.6864, 0.1504, 0.8773], ["O", 0.1233, 0.8762, 0.817], ["Ti", 0.384, 0.3861, 0.5027], ["O", 0.4822, 0.4906, 0.7553], ["O", 0.2224, 0.5118, 0.7814], ["O", 0.782, 0.4646, 0.9578], ["O", 0.4351, 0.7853, 0.5267], ["O", 0.8822, 0.8718, 0.9807], ["O", 0.1797, 0.7622, 0.6455], ["O", 0.8734, 0.3529, 0.4373], ["O", 0.123, 0.128, 0.9859], ["O", 0.5847, 0.8262, 0.6521], ["Ti", 0.1136, 0.5927, 0.9211], ["Ti", 0.4124, 0.2447, 0.643], ["O", 0.6334, 0.6301, 0.9827], ["O", 0.5738, 0.9577, 0.4696], ["O", 0.7781, 0.836, 0.4516], ["Nb", 0.2905, 0.8805, 0.8159], ["O", 0.0408, 0.363, 0.7617], ["O", 0.4415, 0.1639, 0.695], ["Nb", 0.4291, 0.5582, 0.8949], ["O", 0.501, 0.2996, 0.5258], ["O", 0.18, 0.4931, 0.9576], ["Ti", 0.2428, 0.6554, 0.6111], ["Ti", 0.2041, 0.358, 0.7686], ["O", 0.619, 0.6365, 0.4375], ["O", 0.8071, 0.0429, 0.702], ["O", 0.9853, 0.2599, 0.8735], ["Ti", 0.7502, 0.3702, 0.7821], ["Ti", 0.3043, 0.067, 0.5666], ["O", 0.1971, 0.2337, 0.8131], ["O", 0.9701, 0.6225, 0.7581], ["O", 0.6344, 0.7762, 0.5598], ["O", 0.2264, 0.9466, 0.5221], ["Ti", 0.9602, 0.9091, 0.8202], ["Ti", 0.1863, 0.9245, 0.6509], ["O", 0.4804, 0.3787, 0.688], ["Ti", 0.2177, 0.5718, 0.833], ["O", 0.7764, 0.3407, 0.8843], ["O", 0.7819, 0.7097, 0.6217], ["Nb", 0.6454, 0.8374, 0.8279], ["O", 0.2413, 0.3503, 0.7146], ["O", 0.7151, 0.0185, 0.9573], ["Ti", 0.7219, 0.5729, 0.6347], ["Ti", 0.8461, 0.1893, 0.8551], ["O", 0.695, 0.9518, 0.7915], ["Nb", 0.465, 0.5409, 0.7007], ["O", 0.6248, 0.5462, 0.5918], ["O", 0.9304, 0.936, 0.7674], ["O", 0.0501, 0.4716, 0.6846], ["O", 0.0433, 0.0002, 0.6608], ["O", 0.8314, 0.4553, 0.632], ["O", 0.2107, 0.7247, 0.4678], ["Ti", 0.5589, 0.9358, 0.5328], ["O", 0.2364, 0.1929, 0.8986], ["O", 0.5625, 0.2203, 0.9535], ["Ti", 0.1807, 0.352, 0.5785], ["O", 0.8127, 0.4287, 0.7332], ["O", 0.5147, 0.3286, 0.6099], ["O", 0.6546, 0.8773, 0.8832], ["O", 0.6325, 0.2857, 0.7503], ["Ti", 0.2, 0.439, 0.6698], ["O", 0.8993, 0.0365, 0.8451], ["O", 0.1999, 0.71, 0.5598], ["O", 0.3029, 0.9673, 0.6863], ["O", 0.8365, 0.4985, 0.8102], ["O", 0.7398, 0.3342, 0.5655], ["O", 0.6032, 0.6846, 0.8039], ["Ti", 0.9652, 0.4754, 0.7328], ["Nb", 0.2463, 0.0222, 0.9013], ["Ti", 0.4107, 0.016, 0.7239], ["O", 0.547, 0.9325, 0.7215], ["O", 0.3629, 0.35, 0.9814], ["O", 0.3711, 0.3152, 0.7797], ["O", 0.3214, 0.7114, 0.8066], ["O", 0.8823, 0.1978, 0.6305], ["O", 0.4358, 0.0359, 0.5337], ["Nb", 0.6851, 0.8615, 0.6092], ["O", 0.2993, 0.2827, 0.4692], ["Nb", 0.2677, 0.7953, 0.5175], ["O", 0.258, 0.6229, 0.8896], ["Ti", 0.6161, 0.0985, 0.9239], ["O", 0.3236, 0.858, 0.8841], ["Ti", 0.7858, 0.9427, 0.7437], ["Ti", 0.7584, 0.9922, 0.4726], ["Ti", 0.8702, 0.3312, 0.5994], ["O", 0.4686, 0.6988, 0.7327], ["O", 0.7427, 0.7974, 0.7232], ["O", 0.7202, 0.9877, 0.5236], ["Ti", 0.5142, 0.6525, 0.5622], ["Ti", 0.9235, 0.6277, 0.8099], ["O", 0.1857, 0.429, 0.8612], ["O", 0.4879, 0.8099, 0.9559], ["O", 0.3161, 0.5631, 0.6748], ["O", 0.492, 0.5184, 0.534], ["Nb", 0.4851, 0.8558, 0.9024], ["O", 0.3062, 0.0406, 0.8408], ["O", 0.4769, 0.2291, 0.8501], ["O", 0.8214, 0.9533, 0.6199], ["O", 0.4334, 0.4744, 0.4584], ["Ti", 0.3736, 0.1796, 0.8144], ["O", 0.319, 0.9334, 0.7656]]}, "structure_after_r2scan": {"lattice_angstrom": [[11.229, 0.0, 0.0], [0.0, 11.229, 0.0], [0.0, 0.0, 33.195]], "sites_fractional": [["Ge", 0.0107, 0.0308, 0.4233], ["Ge", 0.2298, 0.2364, 0.4257], ["Ge", 0.9746, 0.4636, 0.4431], ["Ge", 0.2609, 0.7696, 0.4198], ["Ge", 0.4908, 0.9611, 0.4267], ["Ge", 0.7647, 0.2482, 0.4194], ["Ge", 0.5194, 0.5228, 0.4205], ["Ge", 0.7271, 0.7301, 0.4186], ["Ge", 0.3772, 0.1199, 0.3848], ["Ge", 0.3702, 0.6229, 0.379], ["Ge", 0.8795, 0.126, 0.3744], ["Ge", 0.8836, 0.6056, 0.3843], ["Si", 0.1169, 0.3841, 0.3834], ["Si", 0.1183, 0.8817, 0.3819], ["Si", 0.6286, 0.3748, 0.3816], ["Si", 0.6222, 0.8707, 0.3758], ["Si", 0.2492, 0.9996, 0.3408], ["Si", 0.2444, 0.4952, 0.3397], ["Si", 0.7484, 0.9981, 0.3378], ["Si", 0.751, 0.4984, 0.34], ["Ge", 0.0081, 0.2578, 0.338], ["Ge", 0.9968, 0.7477, 0.3412], ["Ge", 0.5005, 0.2496, 0.3409], ["Ge", 0.4959, 0.7487, 0.3369], ["Ge", 0.1264, 0.1236, 0.296], ["Ge", 0.3736, 0.3764, 0.296], ["Ge", 0.1264, 0.6236, 0.296], ["Ge", 0.3736, 0.8764, 0.296], ["Ge", 0.6264, 0.1236, 0.296], ["Ge", 0.8736, 0.3764, 0.296], ["Ge", 0.6264, 0.6236, 0.296], ["Ge", 0.8736, 0.8764, 0.296], ["Ge", 0.0014, 0.9986, 0.2528], ["Ge", 0.2486, 0.2514, 0.2528], ["Ge", 0.0014, 0.4986, 0.2528], ["Ge", 0.2486, 0.7514, 0.2528], ["Ge", 0.5014, 0.9986, 0.2528], ["Ge", 0.7486, 0.2514, 0.2528], ["Ge", 0.5014, 0.4986, 0.2528], ["Ge", 0.7486, 0.7514, 0.2528], ["Ge", 0.3736, 0.1236, 0.2105], ["Ge", 0.3736, 0.6236, 0.2105], ["Ge", 0.8736, 0.1236, 0.2105], ["Ge", 0.8736, 0.6236, 0.2105], ["Si", 0.1264, 0.3764, 0.2105], ["Si", 0.1264, 0.8764, 0.2105], ["Si", 0.6264, 0.3764, 0.2105], ["Si", 0.6264, 0.8764, 0.2105], ["Si", 0.2486, 0.9986, 0.1691], ["Si", 0.2486, 0.4986, 0.1691], ["Si", 0.7486, 0.9986, 0.1691], ["Si", 0.7486, 0.4986, 0.1691], ["Ge", 0.0014, 0.2514, 0.1691], ["Ge", 0.0014, 0.7514, 0.1691], ["Ge", 0.5014, 0.2514, 0.1691], ["Ge", 0.5014, 0.7514, 0.1691], ["Ge", 0.1264, 0.1236, 0.1269], ["Ge", 0.3736, 0.3764, 0.1269], ["Ge", 0.1264, 0.6236, 0.1269], ["Ge", 0.3736, 0.8764, 0.1269], ["Ge", 0.6264, 0.1236, 0.1269], ["Ge", 0.8736, 0.3764, 0.1269], ["Ge", 0.6264, 0.6236, 0.1269], ["Ge", 0.8736, 0.8764, 0.1269], ["Ge", 0.9985, 0.0015, 0.0839], ["Ge", 0.2493, 0.2517, 0.0842], ["Ge", 0.0052, 0.4956, 0.0827], ["Ge", 0.2489, 0.7513, 0.0823], ["Ge", 0.5038, 0.9967, 0.0833], ["Ge", 0.7471, 0.252, 0.0824], ["Ge", 0.4973, 0.5029, 0.0836], ["Ge", 0.7544, 0.7469, 0.0844], ["Ge", 0.3743, 0.1211, 0.0421], ["Ge", 0.3687, 0.621, 0.0382], ["Ge", 0.8717, 0.1242, 0.0397], ["Ge", 0.8765, 0.6203, 0.0399], ["Si", 0.1437, 0.3875, 0.0407], ["Si", 0.1285, 0.8839, 0.0415], ["Si", 0.6259, 0.3854, 0.0414], ["Si", 0.6372, 0.876, 0.0432], ["Si", 0.2215, 0.0333, 0.0017], ["Si", 0.2922, 0.4797, 0.9888], ["Si", 0.7781, 0.9689, 0.0007], ["Si", 0.7252, 0.5264, 0.9996], ["Ge", 0.0205, 0.246, 0.0047], ["Ge", 0.9902, 0.7706, 0.0013], ["Ge", 0.4847, 0.2691, 0.003], ["Ge", 0.5259, 0.7363, 0.0037], ["Ti", 0.5849, 0.7858, 0.7047], ["O", 0.1209, 0.1316, 0.4404], ["O", 0.522, 0.4179, 0.8996], ["O", 0.5086, 0.6774, 0.8905], ["O", 0.4385, 0.1244, 0.7681], ["O", 0.8415, 0.7747, 0.8219], ["O", 0.6233, 0.3997, 0.8217], ["O", 0.3995, 0.5261, 0.8377], ["Ti", 0.5784, 0.3861, 0.5654], ["O", 0.4807, 0.0187, 0.9117], ["Ti", 0.6081, 0.3206, 0.8666], ["O", 0.9566, 0.2887, 0.9573], ["O", 0.0134, 0.3539, 0.5773], ["O", 0.9818, 0.5103, 0.9075], ["O", 0.2545, 0.4221, 0.5399], ["Ti", 0.1386, 0.2669, 0.8588], ["O", 0.3918, 0.1181, 0.6113], ["O", 0.8087, 0.2348, 0.8068], ["O", 0.2262, 0.9571, 0.6032], ["O", 0.398, 0.6637, 0.6045], ["O", 0.0539, 0.7205, 0.9547], ["O", 0.2576, 0.3064, 0.6364], ["O", 0.6078, 0.6084, 0.6764], ["Ti", 0.467, 0.2873, 0.7396], ["O", 0.2817, 0.9911, 0.9598], ["Ti", 0.4438, 0.6058, 0.7922], ["O", 0.7091, 0.1323, 0.4495], ["O", 0.1779, 0.5021, 0.6163], ["O", 0.0562, 0.6283, 0.8319], ["O", 0.9239, 0.0077, 0.4662], ["Ti", 0.8818, 0.3918, 0.9243], ["O", 0.3694, 0.868, 0.4408], ["Ti", 0.8892, 0.0598, 0.6558], ["O", 0.3791, 0.5478, 0.9529], ["O", 0.4788, 0.8751, 0.833], ["O", 0.103, 0.9923, 0.8976], ["O", 0.2124, 0.1961, 0.5638], ["O", 0.5905, 0.9859, 0.5864], ["O", 0.6889, 0.1479, 0.8817], ["O", 0.1138, 0.8787, 0.8202], ["Ti", 0.3795, 0.3846, 0.5032], ["O", 0.4782, 0.4853, 0.7533], ["O", 0.2407, 0.5241, 0.7791], ["O", 0.7834, 0.4664, 0.96], ["O", 0.4232, 0.7799, 0.528], ["O", 0.8779, 0.8751, 0.9855], ["O", 0.1702, 0.7561, 0.647], ["O", 0.8651, 0.3466, 0.4441], ["O", 0.1225, 0.1311, 0.9892], ["O", 0.5862, 0.8342, 0.6517], ["Ti", 0.1067, 0.5944, 0.9259], ["Ti", 0.4117, 0.2387, 0.6426], ["O", 0.6315, 0.6282, 0.9854], ["O", 0.5705, 0.9533, 0.4723], ["O", 0.7732, 0.8273, 0.4561], ["Nb", 0.2824, 0.8818, 0.8172], ["O", 0.0461, 0.3747, 0.7678], ["O", 0.4329, 0.1647, 0.6954], ["Nb", 0.4174, 0.5471, 0.8979], ["O", 0.4989, 0.3, 0.5261], ["O", 0.1669, 0.4954, 0.9628], ["Ti", 0.2346, 0.6533, 0.6113], ["Ti", 0.2108, 0.3642, 0.7729], ["O", 0.6195, 0.6315, 0.4404], ["O", 0.7979, 0.0458, 0.702], ["O", 0.9818, 0.2519, 0.8729], ["Ti", 0.7414, 0.3632, 0.7823], ["Ti", 0.2973, 0.0608, 0.567], ["O", 0.1943, 0.2154, 0.8098], ["O", 0.9578, 0.6174, 0.7529], ["O", 0.6225, 0.7797, 0.5603], ["O", 0.2171, 0.9431, 0.5241], ["Ti", 0.95, 0.9057, 0.8181], ["Ti", 0.1766, 0.9192, 0.6519], ["O", 0.48, 0.3789, 0.6871], ["Ti", 0.2068, 0.5737, 0.8316], ["O", 0.7748, 0.3402, 0.886], ["O", 0.7801, 0.7155, 0.6197], ["Nb", 0.6363, 0.8314, 0.8261], ["O", 0.2551, 0.3474, 0.7201], ["O", 0.7094, 0.0184, 0.9609], ["Ti", 0.7203, 0.5789, 0.6326], ["Ti", 0.8418, 0.1827, 0.8565], ["O", 0.687, 0.9527, 0.7917], ["Nb", 0.4651, 0.5412, 0.6989], ["O", 0.621, 0.5507, 0.5907], ["O", 0.9241, 0.9394, 0.7659], ["O", 0.0531, 0.4483, 0.6863], ["O", 0.0376, 0.001, 0.6629], ["O", 0.8318, 0.4624, 0.6334], ["O", 0.2049, 0.7235, 0.468], ["Ti", 0.5567, 0.9332, 0.5325], ["O", 0.2394, 0.2003, 0.8953], ["O", 0.5558, 0.221, 0.9569], ["Ti", 0.1764, 0.35, 0.5797], ["O", 0.8142, 0.4046, 0.7336], ["O", 0.5109, 0.33, 0.6099], ["O", 0.6523, 0.8589, 0.8815], ["O", 0.6163, 0.2856, 0.7522], ["Ti", 0.2043, 0.4298, 0.6718], ["O", 0.8937, 0.0286, 0.8463], ["O", 0.1911, 0.7051, 0.5603], ["O", 0.2935, 0.9618, 0.6873], ["O", 0.8288, 0.4944, 0.8084], ["O", 0.7364, 0.3386, 0.5672], ["O", 0.5853, 0.6795, 0.8044], ["Ti", 0.9627, 0.4634, 0.733], ["Nb", 0.2494, 0.0281, 0.9035], ["Ti", 0.4015, 0.0175, 0.7232], ["O", 0.5376, 0.9334, 0.7219], ["O", 0.3562, 0.349, 0.9865], ["O", 0.3744, 0.3217, 0.7877], ["O", 0.3135, 0.7135, 0.8105], ["O", 0.8793, 0.2062, 0.6332], ["O", 0.4284, 0.0293, 0.5349], ["Nb", 0.6838, 0.8684, 0.6081], ["O", 0.2935, 0.2799, 0.4714], ["Nb", 0.2577, 0.7917, 0.5177], ["O", 0.2415, 0.6058, 0.8901], ["Ti", 0.6126, 0.1008, 0.9277], ["O", 0.3181, 0.8586, 0.8874], ["Ti", 0.7769, 0.9452, 0.7436], ["Ti", 0.7599, 0.986, 0.4739], ["Ti", 0.8665, 0.3368, 0.6006], ["O", 0.4663, 0.696, 0.731], ["O", 0.7342, 0.7979, 0.7253], ["O", 0.7214, 0.9793, 0.5254], ["Ti", 0.5023, 0.6538, 0.5634], ["Ti", 0.9128, 0.6251, 0.8048], ["O", 0.177, 0.4183, 0.8487], ["O", 0.4872, 0.8095, 0.9568], ["O", 0.3106, 0.5601, 0.6779], ["O", 0.4769, 0.5174, 0.5371], ["Nb", 0.4828, 0.8497, 0.9025], ["O", 0.3056, 0.0377, 0.8429], ["O", 0.4855, 0.2155, 0.8514], ["O", 0.8199, 0.9594, 0.6207], ["O", 0.432, 0.4746, 0.4605], ["Ti", 0.3746, 0.1764, 0.8158], ["O", 0.3131, 0.934, 0.7674]]}, "definitions": "The barrier for holes is the channel's valence edge less the insulator's, and that for electrons is the insulator's conduction edge less the channel's. By our own rule, the glass's valence edge passes over one filled level for every 20 anions, which in oxides usually puts it 0.2 to 0.7 eV under the highest, and with nitrogen can put it further. Its conduction edge passes over up to as many empty levels that are spread over fewer than ten atoms.", "run_times": ["r²SCAN and HSE06 on the channel's crystal in our DFT code (8 atoms): 227 s on 16 vCPUs (AMD EPYC).", "melt, quench and vibrations of the glass with PET-MAD, 6 runs (93 atoms): 1,350 to 1,424 s each on 4 vCPUs (AMD EPYC).", "r²SCAN relaxation of the glass in our DFT code, 6 runs (93 atoms): 85 to 488 s each on 16 vCPUs (AMD EPYC, Intel Xeon).", "levels of the glass in our DFT code, once with HSE06 and twice with dielectric-dependent PBE0, 6 runs (93 atoms): 209 to 400 s each on 16 vCPUs (AMD EPYC, Intel Xeon).", "melt and quench of the insulator on the channel with PET-MAD, 10 runs (228 atoms): 442 to 1,619 s each on 16 vCPUs (AMD EPYC, Intel Xeon).", "r²SCAN relaxation of the stack in our DFT code, 10 runs (228 atoms): 303 to 795 s each on 16 vCPUs (Intel Xeon)."]}